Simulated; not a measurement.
{"formula": "Ag3Cr(NH3)6(CN)6·2H2O", "space_group": "P-1", "property": "relaxed structure and formation energy", "method": {"name": "r²SCAN+rVV10", "program": "dft", "known_error": "On molecular and organic crystals with hydrogen in our tests, none with a Hubbard U, it put 14 formation energies 0.1 eV per atom below their measured enthalpies, and made volumes 5% too small, on average. Its competing phases and elements may have used one too. Put on one zero, their energies agreed within 0.13 meV per atom in nine of ten, but about one magnetic run in fifty ended in another state."}, "notes": ["The hull is built from a list of measured and predicted phases of these elements, in the same method. Most of those were relaxed by a learned potential and then loosely by DFT, which in a few left the potential's cell as it was.", "In our tests the cohesive energies of 22 transition metals missed by 0.4 eV per atom on average, and a compound carries its elements' errors in proportion.", "The formation energy leaves out zero-point energy, which matters with so much hydrogen, and in our tests those of compounds rich in N–H bonds lay 0.06 to 0.19 eV per atom below their measured enthalpies.", "The cohesive energy is relative to free atoms, and not to free molecules.", "A label such as Ag1 counts that element's sites, in the structure's order.", "Our list of phases has no other structure of this formula, so none was compared.", "Without a U, the gap in r²SCAN+rVV10 of a compound with moments on an open d shell can be several times too narrow.", "r²SCAN+rVV10 can choose the wrong magnetic order, or give one to a crystal that really has none."], "caution": "Some of these results are doubtful; see the notes after them.", "structure": {"cell": {"a": 6.945, "b": 7.824, "c": 8.831, "alpha": 88.46, "beta": 88.83, "gamma": 74.87}, "sites": [["Ag", "1a", 0, 0, 0], ["Ag", "2i", 0.4431, 0.8051, 0.9742], ["Cr", "1g", 0, 0.5, 0.5], ["C", "2i", 0.0883, 0.2167, 0.0622], ["C", "2i", 0.3846, 0.9349, 0.7686], ["C", "2i", 0.4654, 0.6737, 0.1798], ["O", "2i", 0.1551, 0.9798, 0.3758], ["N", "2i", 0.0138, 0.3514, 0.7007], ["N", "2i", 0.1487, 0.334, 0.1005], ["N", "2i", 0.1453, 0.6677, 0.6002], ["N", "2i", 0.2721, 0.3415, 0.429], ["N", "2i", 0.3458, 0.0041, 0.6508], ["N", "2i", 0.4765, 0.605, 0.299], ["H", "2i", 0.0627, 0.5726, 0.2137], ["H", "2i", 0.0516, 0.7879, 0.6276], ["H", "2i", 0.0433, 0.7555, 0.3105], ["H", "2i", 0.1563, 0.3016, 0.7369], ["H", "2i", 0.2507, 0.6937, 0.5277], ["H", "2i", 0.2576, 0.2889, 0.3267], ["H", "2i", 0.2199, 0.9883, 0.4721], ["H", "2i", 0.2194, 0.6135, 0.6954], ["H", "2i", 0.3342, 0.2393, 0.5015], ["H", "2i", 0.2643, 0.9555, 0.3032], ["H", "2i", 0.3724, 0.4153, 0.4106]], "relaxed_in": "r²SCAN+rVV10", "before_relaxation": {"source": "a calculated one from the Materials Cloud three-dimensional crystals database, as copied in the data set Massive Atomic Diversity", "space_group": "P-1", "cell": {"a": 7.074, "b": 8.171, "c": 9.219, "alpha": 84.15, "beta": 89.16, "gamma": 74.01}, "sites": [["Ag", "1a", 0, 0, 0], ["Ag", "2i", 0.4275, 0.833, 0.9885], ["Cr", "1g", 0, 0.5, 0.5], ["C", "2i", 0.0603, 0.1995, 0.0828], ["C", "2i", 0.3928, 0.9649, 0.7888], ["C", "2i", 0.4566, 0.6759, 0.1764], ["O", "2i", 0.2168, 0.9423, 0.4201], ["N", "2i", 0.0098, 0.3667, 0.7046], ["N", "2i", 0.0904, 0.3132, 0.1376], ["N", "2i", 0.1538, 0.6487, 0.586], ["N", "2i", 0.2611, 0.3427, 0.4332], ["N", "2i", 0.3631, 0.0385, 0.6718], ["N", "2i", 0.4695, 0.5867, 0.2858], ["H", "2i", 0.0067, 0.5489, 0.2162], ["H", "2i", 0.0817, 0.7015, 0.6755], ["H", "2i", 0.1055, 0.6874, 0.2827], ["H", "2i", 0.1373, 0.2693, 0.7258], ["H", "2i", 0.1766, 0.7501, 0.5153], ["H", "2i", 0.2363, 0.2897, 0.3405], ["H", "2i", 0.2611, 0.9833, 0.5078], ["H", "2i", 0.2907, 0.5738, 0.6244], ["H", "2i", 0.3272, 0.244, 0.5108], ["H", "2i", 0.3327, 0.9221, 0.358], ["H", "2i", 0.3586, 0.4137, 0.4024]]}}, "values": {"formation_energy_eV_per_atom": -0.258, "energy_above_hull_meV_per_atom": 151, "cohesive_energy_eV_per_atom": 4.04, "band_gap_eV": 3.22, "gap_is_direct": false, "least_direct_gap_eV": 3.25, "density_g_per_cm3": 2.4, "volume_Å3_per_atom": 10.07, "magnetic_order": "ferromagnetic", "kind_of_order_is_decided_in_this_method": false, "net_moment_μB_per_formula_unit": 3.0, "dimensions_of_bonding": 0, "is_polar": false, "nearest_neighbours_Å": {"O–H": 0.97, "N–H": 1.02, "C–N": 1.16, "Ag–C": 2.04, "Cr–N": 2.07}, "neighbours": {"Ag1": "2 C at 2.04 Å (180° apart) and 2 Ag at 3.06 Å", "Ag2": "2 C at 2.05 Å (173° apart), 1 N at 2.83 Å and 1 Ag at 3.06 Å [AgC₂N, flat, with angles of 93, 94 and 173°; 2 more N at 3.21 Å]", "Cr": "6 N (2 at 2.07 and 4 at 2.08 Å) [CrN₆ octahedron]", "C1, C2 and C3": "1 N at 1.16 Å and 1 Ag at 2.04 to 2.05 Å (N–C–Ag 176 to 178°)", "O": "2 H at 0.97 and 0.98 Å (104° apart)", "N1, N3 and N4": "3 H at 1.02 to 1.03 Å and 1 Cr at 2.07 to 2.08 Å", "N2": "1 C at 1.16 Å and 1 Ag at 2.83 Å (C–N–Ag 99°)", "N5 and N6": "1 C at 1.16 Å", "H1, H6, H9 and H11": "1 N at 1.02 Å, facing 1 N at 2.04 to 2.22 Å (N–H···N 147 to 157°)", "H2 and H3": "1 N at 1.02 to 1.03 Å, facing 1 O at 2.00 to 2.19 Å (N–H···O 165 to 170°)", "H4 and H8": "1 N at 1.02 Å, facing 1 N at 2.35 to 2.49 Å (N–H···N 119 to 126°)", "H5": "1 N at 1.02 Å, facing 1 O at 2.52 Å (N–H···O 117°)", "H7": "1 O at 0.98 Å, facing 1 N at 1.84 Å (O–H···N 179°)", "H10": "1 O at 0.97 Å, facing 1 N at 2.75 Å (O–H···N 114°, beyond van der Waals contact)"}, "lowest_mixture_of_other_formulas": [{"formula": "NH3", "space_group": "P2_13", "share_of_atoms": 0.391, "formation_energy_eV_per_atom": -0.365, "structure_is_from": "the Materials Project"}, {"formula": "C3H6N6", "space_group": "P2_1/c", "share_of_atoms": 0.38, "formation_energy_eV_per_atom": -0.23}, {"formula": "Ag", "share_of_atoms": 0.065}, {"formula": "NH4CH2O2N", "space_group": "Ibam", "share_of_atoms": 0.06, "formation_energy_eV_per_atom": -0.731, "structure_is_from": "the Materials Project"}, {"formula": "Cr2O3", "space_group": "R-3c", "share_of_atoms": 0.054, "formation_energy_eV_per_atom": -2.488, "structure_is_from": "the Materials Project"}, {"formula": "C", "share_of_atoms": 0.049}], "energy_above_that_mixture_meV_per_atom": 151}, "notes_on_the_results": {"notes": ["DFT reaches this structure both by itself and after a learned potential has taken the relaxation's first steps. No distortion of lower symmetry was looked for, except any that an order of spins or orbitals brings, so the crystal may be unstable against one.", "The lowest orders that were compared lie within 1 meV per magnetic atom of each other, so in this method the crystal would order only below about 10 K, if at all, unless other pairs of spins couple more strongly.", "The crystal's relaxation moved far from the starting structure.", "The strongest bonds, judged by their lengths, form separate CrN₆H₁₈, Ag₃C₆N₆ and H₂O groups, and the shortest contact between those is N–H at 1.84 Å. Between atoms other than H it is O–N at 2.82 Å.", "The formation energy is relative to fcc Ag, antiferromagnetic bcc Cr, graphite, O₂ molecules, N₂ molecules and H₂ molecules.", "The magnetic order is undecided, since the lowest states are too close to rank with confidence.", "The band gap is indirect, from the zone-boundary point k = (0, 0.5, 0) to the zone-boundary point k = (0.5, 0, 0.5). Both edges of the gap belong to the minority spin. The least direct gap within one spin lies at a point near k = (0.1, −0.29, 0.21). Here k is in the reciprocal axes of the conventional cell."]}, "run_times": {"relaxation_and_ground_state": ["The learned potential PET-OMat, first guess at the structure, which DFT may not use (46 atoms): 39 s on 4 vCPUs (AMD EPYC).", "r²SCAN+rVV10 single point, 21 runs: from 8 s (46 atoms, 24 k-points, light settings) to 66 s (92 atoms, 48 k-points, spin-polarised, light settings) on 16 vCPUs (AMD EPYC), summing to 8.1 min.", "r²SCAN+rVV10 relaxation, 10 runs (spin-polarised): from 13 s (46 atoms, 18 k-points, 2 steps) to 3.0 min (92 atoms, 12 k-points, 15 steps) on 16 vCPUs (AMD EPYC), summing to 9.5 min.", "r²SCAN+rVV10 single point with band energies, 3 runs (46 atoms, 96 k-points, spin-polarised): from 46 s (bands at 60 k-points) to 59 s (bands at 108 k-points) on 16 vCPUs (AMD EPYC), summing to 2.6 min.", "Together these used 5.4 vCPU-hours."]}}